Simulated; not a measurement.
{"formula": "Co2Zn2B", "space_group": "P4/mbm", "property": "relaxed structure and formation energy", "method": {"name": "r²SCAN", "program": "dft", "known_error": "On magnetic metals in our tests, it missed measured formation enthalpies by 0.08 eV per atom and volumes by 2% on average. Its competing phases and elements may have used any of our builds. Put on one zero, their energies agreed within 0.13 meV per atom in nine of ten, but about one magnetic run in fifty ended in another state."}, "notes": ["A learned potential took the relaxation's first steps, and DFT finished it. No distortion of lower symmetry was looked for, except any that an order of spins or orbitals brings, so the crystal may be unstable against one.", "The hull is built from a list of measured and predicted phases of these elements, in the same method. Most of those were relaxed by a learned potential and then loosely by DFT, which in a few left the potential's cell as it was.", "In our tests the cohesive energies of 22 transition metals missed by 0.4 eV per atom on average, and a compound carries its elements' errors in proportion.", "The states at the Fermi level are averaged over about 0.1 eV.", "Our list of phases has no other structure of this formula, so none was compared.", "r²SCAN puts the magnetic metals Cr, Fe and Co too low in energy beside many of their compounds, so one that has been made can seem unstable, most of all where that element is among its competing phases. In our tests, the formation energies of CoSb, Co₂P, Zr₂Co, HfCo₂, FeGe, FeSi and Cr₃Si lay about 0.1 to 0.2 eV per atom above measured ones, but those of Pt's alloys with Cr or Fe (CrPt₃, FePt, FePt₃ and Fe₃Pt) lay about as far below.", "r²SCAN can give a metal moments that are too large, or that the real one lacks, and can choose the wrong order."], "values": {"formation_energy_eV_per_atom": -0.051, "energy_above_hull_meV_per_atom": 105, "cohesive_energy_eV_per_atom": 3.77, "band_gap_eV": 0.0, "states_at_fermi_level_per_eV_per_atom": 0.11, "unenhanced_sommerfeld_coefficient_mJ_per_K2_per_mol_of_atoms": 0.25, "density_g_per_cm3": 7.82, "volume_Å3_per_atom": 11.02, "magnetic_order": "antiferromagnetic", "kind_of_order_is_decided_in_this_method": true, "net_moment_μB_per_formula_unit": 0.0, "dimensions_of_bonding": 3, "is_polar": false, "nearest_neighbours_Å": {"Co–B": 1.98, "Co–Zn": 2.42}, "neighbours": {"Co": "2 B at 1.98 Å (138° apart), 5 Co (1 at 2.27 and 4 at 2.80 Å) and 6 Zn (2 at 2.42 and 4 at 2.62 Å)", "Zn": "6 Co (2 at 2.42 and 4 at 2.62 Å), 5 Zn (1 at 2.45 and 4 at 2.76 Å) and 4 B at 2.81 Å", "B": "4 Co at 1.98 Å and 8 Zn at 2.81 Å"}, "lowest_mixture_of_other_formulas": [{"formula": "Co2Zn3", "space_group": "P4_132", "share_of_atoms": 0.438, "formation_energy_eV_per_atom": -0.069, "structure_is_from": "our own calculations"}, {"formula": "CoB", "space_group": "Pnma", "share_of_atoms": 0.4, "formation_energy_eV_per_atom": -0.287, "structure_is_from": "the Materials Project"}, {"formula": "Co2Zn11", "space_group": "I-43m", "share_of_atoms": 0.163, "formation_energy_eV_per_atom": -0.065, "structure_is_from": "the Materials Project"}], "energy_above_that_mixture_meV_per_atom": 105}, "structure": {"cell": {"a": 5.226, "c": 4.035}, "sites": [["Co", "4g", 0.1537, 0.6537, 0], ["Zn", "4h", 0.3345, 0.8345, 0.5], ["B", "2a", 0, 0, 0]], "relaxed_in": "r²SCAN", "before_relaxation": {"source": "a calculated one from the Alexandria database", "space_group": "P4/mbm", "cell": {"a": 5.272, "c": 4.027}, "sites": [["Co", "4g", 0.1563, 0.6563, 0], ["Zn", "4h", 0.3355, 0.8355, 0.5], ["B", "2a", 0, 0, 0]]}}, "notes_on_the_results": {"notes": ["The formation energy is relative to ferromagnetic fcc Co (lower in r²SCAN than its usual form), hcp Zn and α-rhombohedral B.", "It has no gap, as the valence and conduction bands overlap, by at least 0.30 eV."]}, "run_times": {"relaxation_and_ground_state": ["The learned potential PET-OMat, first guess at the structure, which DFT may not use (10 atoms): 8 s on 4 vCPUs (Intel Xeon).", "r²SCAN single point, 18 runs: from 11 s (10 atoms, 320 k-points, light settings) to 47 s (20 atoms, 150 k-points, spin-polarised, light settings) on 4 vCPUs (Intel Xeon), summing to 8.0 min.", "r²SCAN single point, 7 runs (20 atoms, spin-polarised): from 6 s (192 k-points, light settings) to 35 s (160 k-points, light settings) on 16 vCPUs, summing to 1.9 min.", "r²SCAN relaxation, 5 runs (spin-polarised): from 13 s (20 atoms, 245 k-points, 6 steps) to 26 s (10 atoms, 350 k-points, 7 steps) on 16 vCPUs, summing to 87 s.", "r²SCAN single point with band energies, 3 runs (20 atoms, 384 k-points, spin-polarised): from 18 s (bands at 13 k-points) to 96 s (bands at 333 k-points) on 16 vCPUs, summing to 2.3 min.", "Together these used 2.0 vCPU-hours."]}}